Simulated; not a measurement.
{"series": "Layers of P(CH3)3*, on the faces of conductors", "what_changes": "the face", "about": "These values are gathered from the members' own records, and the series may have further members that aren't given here. A pair of members is compared in the methods that have both. The methods disagree on it if two put it in opposite orders, each by more than any stated margin, and it's otherwise too close to tell if one is within that margin. Signs are counted likewise. A percentage is null where the mean size is within the margin. Agreement between methods doesn't show that they're right.", "quantities": [{"quantity": "the rise in the mean energy of a copy from a lone one to 3 a nm², with the layer's energy taken as linear between the calculated counts, in eV", "methods_and_checks": ["Plane-wave PAW DFT. rev-vdW-DF2 made the structures and vibrations, from starts that learned potentials proposed, and r²SCAN+rVV10, optB88-vdW and RPBE are single points on those structures. optB88-vdW is close kin to rev-vdW-DF2, so their agreement shows little. RPBE has no dispersion, so it binds large fragments too weakly, to the slab and to each other. A star marks what is adsorbed. Energies are electronic, with no zero-point energy unless they say so. PET-MAD ran with D3 dispersion. Each layer is the lowest that was found with every copy whole and touching the slab, and with no atom of the slab over about 1.8 Å from its site. It has to repeat with the cell, so an order that doesn't fit is missed. Copies may not come within bonding distance, of about 1.25 single bonds, except by metal, Si or B atoms, or as bare P. Nothing here tests a layer against breaking up, or against a compound of the film. Against the 7 densest layers seen in vacuum on Ru and Rh, the mean absolute error was 0.10 of a layer (17% of the mean size) in rev-vdW-DF2, 0.14 (23%) in r²SCAN+rVV10, 0.10 (17%) in optB88-vdW and 0.08 (14%) in RPBE. Ours end where one more molecule binds by under 30 kT, partly at assumed temperatures, and Cl's and Br's were 56% and 31% too dense in rev-vdW-DF2, though slow sticking may limit the measured ones. Against 2 measured falls of binding with coverage on Ru, the mean absolute error was 0.18 eV (41% of the mean size) in rev-vdW-DF2, 0.15 (34%) in r²SCAN+rVV10, 0.18 (40%) in optB88-vdW and 0.07 (16%) in RPBE. So rev-vdW-DF2 met our pass mark (20% in the layers, and 0.2 eV and 50% in the falls). No measured case was of a large ligand, or on Mo or a compound."], "members": [{"member": "Cu(111)", "rev-vdW-DF2": 0.33, "r²SCAN+rVV10": 0.35, "optB88-vdW": 0.3, "RPBE": 0.62}, {"member": "η₂-CuAl(001)", "rev-vdW-DF2": 0.29, "r²SCAN+rVV10": 0.31, "optB88-vdW": 0.25, "RPBE": 0.57}, {"member": "θ-CuAl₂(101)", "note": "It includes a rebuilding of the face, and so isn't only the copies' effect on each other.", "rev-vdW-DF2": 0.28, "r²SCAN+rVV10": 0.38, "optB88-vdW": 0.25, "RPBE": 0.53}], "agreement": {"margin": 0.03, "all methods but RPBE": {"on_each_member's_sign": {"agree": 3, "disagree": 0}, "on_each_pair's_order": {"agree": 1, "disagree": 0, "too_close_to_tell": 2}}, "all methods": {"on_each_member's_sign": {"agree": 3, "disagree": 0}, "on_each_pair's_order": {"agree": 1, "disagree": 1, "too_close_to_tell": 1}}, "r²SCAN+rVV10 against rev-vdW-DF2": {"on_each_member's_sign": {"agree": 3, "disagree": 0}, "on_each_pair's_order": {"agree": 1, "disagree": 0, "too_close_to_tell": 2}, "mean_difference": 0.0467, "mean_absolute_difference_as_percent_of_the_mean_size": 15.6, "mean_absolute_difference_in_changes_between_members_as_percent_of_their_mean_size": 160.0}, "optB88-vdW against rev-vdW-DF2": {"on_each_member's_sign": {"agree": 3, "disagree": 0}, "on_each_pair's_order": {"agree": 2, "disagree": 0, "too_close_to_tell": 1}, "mean_difference": -0.0333, "mean_absolute_difference_as_percent_of_the_mean_size": 11.1, "mean_absolute_difference_in_changes_between_members_as_percent_of_their_mean_size": 20.0}, "RPBE against rev-vdW-DF2": {"on_each_member's_sign": {"agree": 3, "disagree": 0}, "on_each_pair's_order": {"agree": 2, "disagree": 0, "too_close_to_tell": 1}, "mean_difference": 0.273, "mean_absolute_difference_as_percent_of_the_mean_size": 91.1, "mean_absolute_difference_in_changes_between_members_as_percent_of_their_mean_size": 80.0}}}]}